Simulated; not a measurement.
{"formula": "TlAg(SeO3)2", "space_group": "C2/c", "property": "orbital make-up of the electronic states", "method": {"name": "r²SCAN, with Löwdin's projections of the states", "program": "our DFT code", "known_error": "In our tests on 61 crystals, our DFT code and VASP agreed within 0.05 eV on a centre and 1 point on a share nine times in ten, but another choice of orbitals often changes a share by 10 to 60% of itself, and typically moves a centre by 0.1 eV, or by 0.3 for an early metal's d and 0.7 for a metal's p."}, "notes": ["Our DFT code projects the states on free atoms' orbitals, made orthogonal by Löwdin's method, and our own script averages over energy, so counts and shares are approximate.", "A shell's centre is the mean energy of the middle 80% of its filled states, over all its element's atoms, and its marks are the means around their 10% and 90% points. Its count includes its share of the bonds, so a formally empty shell has one too.", "What a shell has below the lowest energy that is counted, as in the 2s bands of N, O and F, is left out, so its count can be short.", "Energies are from the valence-band top, and states are counted down to −12 eV, or −17 for Tl 6s. A shell may have gaps between its marks, so its centre is a mean and needn't be a level. Weight in a distant band can pull a mark far out, and the centre too.", "The shares of the highest filled and the lowest empty state are means over any states that are degenerate with them. Those within 0.3 eV can differ, since a flatter band nearby can outweigh that state.", "The rest of the states lies in shells that aren't named, such as most elements' outer s, or in no orbital, as between the atoms. Most metals' empty p shells aren't projected on, so their neighbours' counts and shares take in part of that weight.", "These states are calculated without spin–orbit coupling, which would split Se 4p and Tl 6p.", "The remaining notes are on the crystal's structure and ground state.", "r²SCAN puts Cu's and Ag's filled d levels too high, so such a compound's gap is typically 0.8 to 1.5 eV too narrow, and can close."], "structure": {"cell": {"a": 10.285, "b": 9.348, "c": 7.016, "beta": 115.13}, "sites": [["Tl", "4e", 0, 0.1933, 0.25], ["Ag", "4e", 0, 0.5878, 0.25], ["Se", "8f", 0.2115, 0.1158, 0.7903], ["O", "8f", 0.0883, 0.2247, 0.6043], ["O", "8f", 0.1443, 0.3843, 0.272], ["O", "8f", 0.1528, 0.0497, 0.195]], "relaxed_in": "r²SCAN", "starting_structure": "a calculated one from the Alexandria database"}, "values": {"filled_shells": {"Tl 6s": {"electrons_per_atom": 0.8, "centre_eV": -6.32, "lower_mark_eV": -9.4, "upper_mark_eV": -2.9}, "Tl 6p": {"electrons_per_atom": 0.8, "centre_eV": -4.48, "lower_mark_eV": -7.6, "upper_mark_eV": -1.6}, "Ag 4d": {"electrons_per_atom": 9.9, "centre_eV": -1.74, "lower_mark_eV": -3.2, "upper_mark_eV": -0.6}, "Se 4p": {"electrons_per_atom": 2.1, "centre_eV": -5.39, "lower_mark_eV": -7.5, "upper_mark_eV": -1.8}, "O 2p": {"electrons_per_atom": 4.8, "centre_eV": -3.33, "lower_mark_eV": -6.8, "upper_mark_eV": -1.2}}, "shares_within_0.3_eV_of_the_valence_band_top_percent": {"Ag 4d": 55, "O 2p": 39, "Se 4p": 1, "Tl 6p": 1, "the rest": 4}, "shares_within_0.3_eV_of_the_conduction_band_bottom_percent": {"Tl 6s": 42, "O 2p": 23, "Se 4p": 14, "Ag 4d": 1, "the rest": 19}, "shares_of_the_highest_filled_state_percent": {"Ag 4d": 51, "O 2p": 45, "Se 4p": 1, "the rest": 3}, "shares_of_the_lowest_empty_state_percent": {"Tl 6s": 47, "O 2p": 23, "Se 4p": 14, "the rest": 16}}, "ground_state": {"method": "r²SCAN", "program": "our DFT code", "energy_above_hull_meV_per_atom": 16, "magnetic_order": "none"}, "run_times": {"this_property": ["Our DFT code, r²SCAN single point with density of states (20 atoms, 4×4×4 k-mesh, 9×9×9 k-mesh for the density of states): 87 s on 16 vCPUs (Intel Xeon)."]}}